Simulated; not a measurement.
{"series": "Loss of OMe from Ta(OMe)3Z (Z doubly bound) as a radical, in the gas", "what_changes": "the ligand Z, which stays", "about": "These values are gathered from the members' own records, and the series may have further members that aren't given here. A pair of members is compared in the methods that have both. The methods disagree on it if two put it in opposite orders, each by more than any stated margin, and it's otherwise too close to tell if one is within that margin. Signs are counted likewise. A percentage is null where the mean size is within the margin. Agreement between methods doesn't show that they're right.", "quantities": [{"quantity": "the reaction's enthalpy at 298 K, in kJ/mol", "methods_and_checks": ["Single points, in Gaussian bases, on PBE0-D3(BJ) structures, with shared vibrational and spin–orbit terms. CCSD(T) is in a triple-zeta basis, with MP2's correction to quadruple zeta. A member may never have been made. The check that follows covers only the members that are marked as within it. On 30 measured transition metals' bond enthalpies (nearly all to F, Cl or methyl, and none of them to Zr or Hf), ωB97M-V is off by a mean of 18 kJ/mol (4.8%), and passes the marks that were set beforehand."], "members": [{"member": "TaO(OMe)3 (Z = O)", "ωB97M-V": 471.0, "PBE0-D3(BJ)": 458.0, "r²SCAN-D4": 459.4, "ωB97M(2)": 478.1, "CCSD(T)": 483.5}, {"member": "Ta(NEt)(OMe)3 (Z = NEt, ethylimido)", "ωB97M-V": 462.9, "PBE0-D3(BJ)": 450.9, "r²SCAN-D4": 451.1, "ωB97M(2)": 471.3, "CCSD(T)": 475.6}, {"member": "Ta(NtBu)(OMe)3 (Z = NtBu, tert-butylimido)", "ωB97M-V": 465.3, "PBE0-D3(BJ)": 453.6, "r²SCAN-D4": 453.4, "ωB97M(2)": 473.4, "CCSD(T)": 478.1}], "agreement": {"margin": 4.0, "all methods": {"on_each_member's_sign": {"agree": 3, "disagree": 0}, "on_each_pair's_order": {"agree": 2, "disagree": 0, "too_close_to_tell": 1}}, "PBE0-D3(BJ) against ωB97M-V": {"on_each_member's_sign": {"agree": 3, "disagree": 0}, "on_each_pair's_order": {"agree": 2, "disagree": 0, "too_close_to_tell": 1}, "mean_difference": -12.2, "mean_absolute_difference_as_percent_of_the_mean_size": 2.6, "mean_absolute_difference_in_changes_between_members_as_percent_of_their_mean_size": 16.0}, "r²SCAN-D4 against ωB97M-V": {"on_each_member's_sign": {"agree": 3, "disagree": 0}, "on_each_pair's_order": {"agree": 2, "disagree": 0, "too_close_to_tell": 1}, "mean_difference": -11.8, "mean_absolute_difference_as_percent_of_the_mean_size": 2.5, "mean_absolute_difference_in_changes_between_members_as_percent_of_their_mean_size": 3.7}, "ωB97M(2) against ωB97M-V": {"on_each_member's_sign": {"agree": 3, "disagree": 0}, "on_each_pair's_order": {"agree": 2, "disagree": 0, "too_close_to_tell": 1}, "mean_difference": 7.87, "mean_absolute_difference_as_percent_of_the_mean_size": 1.7, "mean_absolute_difference_in_changes_between_members_as_percent_of_their_mean_size": 16.0}, "CCSD(T) against ωB97M-V": {"on_each_member's_sign": {"agree": 3, "disagree": 0}, "on_each_pair's_order": {"agree": 2, "disagree": 0, "too_close_to_tell": 1}, "mean_difference": 12.7, "mean_absolute_difference_as_percent_of_the_mean_size": 2.7, "mean_absolute_difference_in_changes_between_members_as_percent_of_their_mean_size": 3.7}}}, {"quantity": "the length of the bond that breaks, in Å", "methods_and_checks": ["Relaxed in PBE0-D3(BJ), in the DFT code. On 33 measured gas-phase bond lengths, PBE0-D3(BJ) is off by a mean of 0.009 Å (0.5%), and passes the marks that were set beforehand."], "members": [{"member": "TaO(OMe)3 (Z = O)", "PBE0-D3(BJ)": 1.887}, {"member": "Ta(NEt)(OMe)3 (Z = NEt, ethylimido)", "PBE0-D3(BJ)": 1.895}, {"member": "Ta(NtBu)(OMe)3 (Z = NtBu, tert-butylimido)", "PBE0-D3(BJ)": 1.895}]}]}